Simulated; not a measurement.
{"formula": "AlF3", "space_group": "Pm-3m", "property": "thermal expansion", "method": {"name": "harmonic phonons by finite displacements in r²SCAN", "program": "Our DFT code for the forces and phonopy 4.13 for the interpolation, with our own scripts for the force constants and sums", "known_error": "In our tests of r²SCAN, 11 of 136 crystals with a measured structure had an imaginary mode, and in 7 crystals whose lowest mode was at 20i to 73i cm⁻¹, VASP's lay within 9 cm⁻¹ of it."}, "notes": ["The remaining notes are on the crystal's structure and ground state.", "A real form can lie above another if it is made at high pressure or temperature. DFT can also misrank two forms, as r²SCAN puts rutile above anatase, and hcp Co above bcc.", "The gap of a halide in r²SCAN is typically 25 to 35% too narrow, by our tests."], "caution": "Some of these results are doubtful; see the notes after them.", "structure": {"cell": {"a": 3.596}, "sites": [["Al", "1a", 0, 0, 0], ["F", "3d", 0.5, 0, 0]], "relaxed_in": "r²SCAN", "starting_structure": "a calculated one from the Materials Project"}, "values": {"mean_linear_expansion_at_300_K_1e-6_per_K": null}, "ground_state": {"method": "r²SCAN", "program": "our DFT code", "energy_above_hull_meV_per_atom": 10, "magnetic_order": "none"}, "notes_on_the_results": {"notes": ["No expansion was calculated, since the quasi-harmonic approximation needs every phonon to be real.", "There are imaginary modes at 3 of the 14 wavevectors that were calculated. The lowest calculated mode is 62i cm⁻¹ at R. It has 100% of its kinetic energy on F. F moves furthest. So the crystal would distort at 0 K, unless zero-point motion prevents it. Heat can make such a structure stable, which harmonic phonons can't show.", "The remaining notes are on the crystal's structure and ground state.", "The crystal's relaxation began in space group P321 with 12 atoms in the primitive cell, and ended within 0.03 Å of the higher symmetry of space group Pm-3m.", "The crystal lies 10 meV per atom above another structure of this formula, a measured one (COD 1000467) in space group R-3c."]}, "run_times": {"this_property": ["Our DFT code, r²SCAN single point, 9 runs: from 4 s (4 atoms, 8×8×8 k-mesh) to 14 s (8 atoms, 256 k-points) on 4 vCPUs (AMD EPYC), summing to 1.7 min.", "Our DFT code, r²SCAN single point, 24 runs: from 8 s (16 atoms, 128 k-points) to 17 s (32 atoms, 64 k-points) on 16 vCPUs (AMD EPYC), summing to 4.9 min.", "Our DFT code, r²SCAN DFPT permittivity and Born charges with their ground state (4 atoms, 256 k-points, further k-points of its own for the field's response): 5 s on 4 vCPUs (AMD EPYC).", "phonopy, phonon spectrum and thermal properties from given force constants (4 atoms): 2 s on 4 vCPUs (Intel Xeon).", "phonopy, phonon density of states from given force constants (4 atoms): 3 s on 4 vCPUs (AMD EPYC).", "Together these used 85 vCPU-minutes."]}}